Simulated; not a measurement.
{"material": "amorphous SiO₂/largely crystalline HfO₂ with an oxide layer of 75% Nb and 25% Ca", "family": "dipole layers between amorphous silica and largely crystalline hafnia", "design": {"dopant": "Ca", "codopant": "Nb", "share": 75}, "added_cations_1e14_per_cm2": {"Ca": 1.81, "Nb": 5.44}, "method": "Learned potentials made this structure. NEP89 quenched the two films, and PET-MAD relaxed them, and then, with every mass set to 25 u, melted the middle of the stack at 5000 K, held it at 3200 K for 4.5 ps, cooled it to 1400 K in 9 ps and then to 100 K, and relaxed it. r²SCAN at 500 eV (PAW, Γ point, dipole correction) then relaxed it for up to 12 steps, towards 0.12 eV/Å. Atoms tagged 0 stayed where the potentials put them, and those tagged 2 moved as one body. The undoped stacks' and crystalline oxides' values were calculated beforehand in the DFT code, with the same PAW files. A threshold shift is the vacuum step of a blank, which is the same stack with a layer of HfO₂, less this stack's.", "check_against_measurements": "This method missed its check: for six elements, differences between mean shifts were 0.32 V off, where 0.25 was allowed and predicting no change gives 0.44. That supports a large change's direction, and not its size. The other quantities are unchecked. No measured shift was compared for Ca. No measured shift was compared for Nb.", "limits": "There is no silicon channel, gate metal or fixed charge, and the layer was put at the interface by hand. The potentials have no explicit long-range electrostatics. PET-MAD's energies favour large dipoles more than r²SCAN's do, so it probably exaggerates differences between layers. The slab's free faces can set its gap. The melt's height is fixed by an assumed volume for each oxide, which the added thickness mostly repeats.", "note": "This is one small glass. Its step scatters from glass to glass by 0.6 to 1.2 V, depending on the layer, so only the mean of many is a prediction. A state's shares are as the DFT code divides it among the atoms, and another division would give other shares.", "zero_of_the_shifts": "The blank only adds HfO₂ to HfO₂, which should shift nothing, yet its vacuum step lies 0.26 ± 0.05 V from that of the stack with no layer, for an unknown cause. So the zero of these shifts is unsure by about that much, and those from the blank were mostly more negative than the measured ones.", "threshold_shift_of_all_cells_V": {"mean": -0.289, "standard_error": 0.073, "cells": 126, "mean_from_the_stack_with_no_layer": -0.029}, "r2SCAN": {"vacuum_step_hafnia_less_silica_eV": -1.131, "slab_gap_eV": 3.416, "highest_filled_state_shares": {"Si": 0.0, "O": 0.94, "Hf": 0.04, "Nb": 0.01, "Ca": 0.01}, "lowest_empty_state_shares": {"Si": 0.0, "O": 0.34, "Hf": 0.07, "Nb": 0.59, "Ca": 0.0}, "threshold_shift_V": -0.495, "largest_force_left_eV_per_angstrom": 0.116, "dopants": {"Ca": {"effective_coordination_number": 5.63, "oxygen_bond_angstrom": 2.376, "share_of_its_oxygens_on_Si": 0.0, "share_of_its_oxygens_on_Hf": 0.75}, "Nb": {"effective_coordination_number": 4.43, "oxygen_bond_angstrom": 1.912, "share_of_its_oxygens_on_Si": 0.16, "share_of_its_oxygens_on_Hf": 0.72}}, "Si_O_Si_bridges": 45, "oxygens_on_one_Si": 6, "O_O_bonds": 0}, "structure_from_the_learned_potentials": {"cell_angstrom": [10.5, 10.5, 30.0], "elements": "Si Si O O Si O O Si O Si Si Si O O O O Si Si O O O O Si O O O O O Si O Si O O O O O Si O Si O Si O O O O O O O O O Si O Si Si Si Si O Si O O O O O Si Si O O O O O O Si O O O O O O Hf O O O O O Hf O O Hf O Hf O O Hf O O O Hf Hf O Hf Hf O O Hf O O O O Hf Hf O Hf Hf Hf O O O O Hf O O O O O O O Hf O Hf Hf O O Hf O O O O Hf Hf Hf O Hf O O O O O O O Nb O O Nb Ca O Nb O O Nb O O Nb O O O O Ca O Nb", "tags": "1001111011100101110100101010010110101001110001111110100011100001001110101122122121122222211111211212222112122221212111122211111121222121212111221111111111111111111111111", "positions_angstrom": [[6.891, 3.935, 11.904], [10.06, 7.42, 6.525], [2.42, 7.739, 7.663], [3.386, 8.205, 10.079], [8.079, 0.168, 12.287], [0.814, 3.427, 9.816], [6.859, 5.296, 10.932], [6.4, 3.985, 7.071], [4.577, 1.453, 10.494], [4.048, 3.896, 11.823], [9.03, 2.804, 13.409], [7.18, 6.887, 6.218], [9.618, 8.591, 7.576], [3.078, 2.618, 12.176], [2.889, 2.609, 8.587], [0.529, 9.353, 9.699], [10.428, 4.152, 10.965], [7.771, 4.448, 9.816], [6.654, 5.325, 6.128], [0.648, 7.739, 13.128], [2.307, 5.9, 5.867], [6.117, 7.909, 5.488], [4.366, 6.574, 13.367], [0.992, 3.598, 7.061], [4.124, 4.253, 10.241], [8.722, 7.001, 5.659], [8.256, 9.386, 9.497], [6.251, 1.048, 8.635], [8.091, 9.01, 7.941], [5.479, 3.404, 12.386], [3.432, 8.661, 8.513], [1.904, 0.841, 10.736], [9.565, 3.023, 14.919], [0.709, 1.144, 8.509], [7.529, 3.06, 10.654], [4.889, 4.062, 7.641], [10.131, 6.851, 12.262], [2.571, 5.163, 8.342], [4.986, 8.916, 6.113], [3.656, 10.192, 12.127], [1.499, 0.073, 9.386], [9.453, 10.202, 11.588], [0.806, 8.001, 5.621], [0.138, 6.085, 7.286], [6.625, 2.439, 6.49], [7.418, 9.325, 12.938], [7.01, 0.764, 11.267], [8.653, 6.706, 13.022], [10.071, 3.073, 12.162], [9.296, 4.844, 10.016], [4.276, 8.916, 11.258], [2.778, 10.134, 8.506], [9.606, 9.115, 10.403], [1.266, 2.675, 8.396], [3.678, 4.028, 8.707], [6.469, 0.862, 7.01], [4.67, 7.774, 12.292], [3.299, 1.166, 11.448], [7.851, 3.91, 13.189], [7.447, 4.266, 8.27], [7.717, 10.283, 6.954], [4.834, 8.659, 7.719], [3.55, 8.438, 5.426], [5.89, 0.578, 10.143], [1.484, 5.181, 7.116], [7.299, 7.582, 7.704], [0.398, 5.451, 11.851], [5.476, 9.515, 10.333], [8.445, 1.295, 13.367], [5.354, 0.035, 6.085], [0.418, 9.514, 15.23], [2.321, 7.546, 6.048], [2.561, 0.844, 20.933], [7.739, 2.46, 18.916], [3.655, 4.363, 24.523], [6.1, 7.858, 24.57], [8.216, 8.066, 17.662], [6.42, 6.106, 22.758], [7.537, 0.858, 23.038], [2.664, 4.422, 20.893], [3.699, 6.102, 22.562], [7.772, 0.919, 20.93], [5.122, 7.969, 20.466], [8.954, 9.605, 22.561], [7.537, 4.357, 23.044], [8.908, 7.858, 24.519], [3.654, 0.858, 24.513], [2.288, 7.855, 23.04], [6.095, 0.853, 24.563], [1.116, 3.939, 15.288], [3.749, 5.255, 12.625], [10.342, 0.829, 20.781], [8.925, 9.779, 20.428], [5.484, 6.028, 18.818], [8.901, 0.86, 24.515], [2.404, 9.565, 18.964], [1.429, 7.594, 14.954], [10.202, 6.105, 24.147], [7.974, 7.884, 20.786], [2.288, 4.357, 23.044], [4.953, 9.604, 24.142], [6.419, 2.608, 22.756], [1.174, 9.606, 22.76], [6.563, 4.37, 19.247], [2.596, 2.335, 18.859], [6.099, 4.353, 24.574], [2.562, 7.848, 20.923], [8.947, 2.611, 22.562], [4.951, 6.104, 24.15], [2.285, 0.858, 23.043], [3.698, 2.614, 22.564], [9.27, 5.883, 20.529], [7.54, 7.855, 23.044], [3.757, 2.768, 20.416], [1.169, 6.105, 22.753], [5.247, 2.827, 18.822], [9.65, 7.598, 10.902], [0.556, 7.705, 17.115], [9.221, 2.567, 20.465], [8.906, 4.363, 24.52], [3.701, 9.603, 22.558], [1.168, 2.606, 22.753], [5.127, 4.421, 20.7], [2.869, 8.984, 15.931], [5.16, 8.633, 17.838], [5.68, 0.664, 17.294], [9.465, 9.39, 16.829], [10.131, 2.143, 18.66], [10.2, 9.605, 24.149], [3.941, 6.108, 20.388], [0.85, 7.854, 24.57], [0.844, 0.858, 24.572], [4.95, 2.606, 24.149], [2.858, 4.036, 15.917], [0.848, 4.354, 24.57], [7.766, 4.259, 20.918], [3.657, 7.856, 24.512], [3.8, 9.491, 20.512], [10.199, 2.606, 24.147], [6.713, 7.713, 18.97], [3.224, 6.98, 14.395], [1.22, 0.894, 19.217], [6.424, 9.604, 22.75], [8.947, 6.108, 22.562], [5.018, 0.677, 20.194], [2.691, 6.511, 18.739], [7.788, 3.97, 16.986], [5.901, 6.422, 13.985], [7.276, 9.828, 19.138], [1.835, 0.389, 15.482], [1.424, 1.904, 14.547], [10.205, 9.711, 18.77], [7.344, 7.756, 13.953], [3.951, 2.571, 16.989], [3.744, 0.759, 15.649], [9.108, 2.688, 17.014], [8.053, 5.876, 18.934], [0.036, 3.976, 16.981], [4.698, 9.555, 16.297], [10.292, 4.251, 20.45], [1.246, 0.822, 17.115], [1.452, 7.835, 18.81], [8.54, 7.998, 15.299], [0.1, 7.261, 19.933], [5.837, 8.91, 15.072], [0.498, 5.84, 15.093], [9.182, 6.005, 16.738], [8.76, 0.783, 16.668], [6.397, 1.017, 18.955]]}, "structure_after_r2SCAN": {"cell_angstrom": [10.5, 10.5, 30.0], "elements": "Si Si O O Si O O Si O Si Si Si O O O O Si Si O O O O Si O O O O O Si O Si O O O O O Si O Si O Si O O O O O O O O O Si O Si Si Si Si O Si O O O O O Si Si O O O O O O Si O O O O O O Hf O O O O O Hf O O Hf O Hf O O Hf O O O Hf Hf O Hf Hf O O Hf O O O O Hf Hf O Hf Hf Hf O O O O Hf O O O O O O O Hf O Hf Hf O O Hf O O O O Hf Hf Hf O Hf O O O O O O O Nb O O Nb Ca O Nb O O Nb O O Nb O O O O Ca O Nb", "tags": "1001111011100101110100101010010110101001110001111110100011100001001110101122122121122222211111211212222112122221212111122211111121222121212111221111111111111111111111111", "positions_angstrom": [[6.935, 3.87, 11.919], [10.06, 7.42, 6.525], [2.42, 7.739, 7.663], [3.403, 8.192, 10.073], [8.146, 0.107, 12.262], [0.839, 3.407, 9.812], [6.889, 5.24, 10.959], [6.4, 3.985, 7.071], [4.607, 1.416, 10.505], [4.102, 3.849, 11.809], [9.098, 2.728, 13.405], [7.18, 6.887, 6.218], [9.618, 8.591, 7.576], [3.112, 2.589, 12.165], [2.889, 2.609, 8.587], [0.554, 9.332, 9.653], [10.455, 4.117, 10.956], [7.784, 4.406, 9.823], [6.654, 5.325, 6.128], [0.793, 7.656, 13.112], [2.307, 5.9, 5.867], [6.117, 7.909, 5.488], [4.492, 6.518, 13.33], [0.992, 3.598, 7.061], [4.161, 4.219, 10.23], [8.722, 7.001, 5.659], [8.275, 9.342, 9.505], [6.251, 1.048, 8.635], [8.091, 9.01, 7.941], [5.52, 3.335, 12.386], [3.432, 8.661, 8.513], [1.929, 0.81, 10.739], [9.694, 2.916, 14.891], [0.709, 1.144, 8.509], [7.556, 3.008, 10.645], [4.889, 4.062, 7.641], [10.251, 6.804, 12.239], [2.571, 5.163, 8.342], [4.986, 8.916, 6.113], [3.686, 10.15, 12.124], [1.502, 0.073, 9.38], [9.528, 10.192, 11.545], [0.806, 8.001, 5.621], [0.138, 6.085, 7.286], [6.625, 2.439, 6.49], [7.554, 9.228, 12.894], [7.05, 0.708, 11.267], [8.789, 6.611, 12.997], [10.111, 3.03, 12.145], [9.311, 4.802, 10.018], [4.312, 8.878, 11.247], [2.778, 10.134, 8.506], [9.651, 9.079, 10.381], [1.266, 2.675, 8.396], [3.678, 4.028, 8.707], [6.469, 0.862, 7.01], [4.743, 7.734, 12.264], [3.326, 1.128, 11.45], [7.898, 3.816, 13.203], [7.447, 4.266, 8.27], [7.717, 10.283, 6.954], [4.834, 8.659, 7.719], [3.55, 8.438, 5.426], [5.922, 0.548, 10.145], [1.484, 5.181, 7.116], [7.299, 7.582, 7.704], [0.495, 5.404, 11.801], [5.503, 9.486, 10.318], [8.494, 1.225, 13.356], [5.354, 0.035, 6.085], [0.596, 9.41, 15.22], [2.321, 7.546, 6.048], [2.763, 0.761, 20.91], [7.955, 2.363, 18.896], [3.868, 4.278, 24.506], [6.313, 7.772, 24.554], [8.422, 7.982, 17.656], [6.633, 6.02, 22.742], [7.75, 0.772, 23.022], [2.867, 4.327, 20.867], [3.912, 6.017, 22.546], [7.981, 0.836, 20.904], [5.31, 7.9, 20.433], [9.167, 9.52, 22.545], [7.75, 4.271, 23.028], [9.121, 7.772, 24.502], [3.867, 0.773, 24.497], [2.501, 7.769, 23.023], [6.308, 0.768, 24.547], [1.279, 3.811, 15.243], [3.83, 5.221, 12.592], [10.548, 0.741, 20.767], [9.134, 9.684, 20.409], [5.667, 5.937, 18.824], [9.114, 0.774, 24.498], [2.608, 9.468, 18.939], [1.584, 7.492, 14.939], [10.415, 6.02, 24.131], [8.162, 7.791, 20.781], [2.502, 4.271, 23.028], [5.166, 9.518, 24.125], [6.632, 2.522, 22.739], [1.387, 9.521, 22.744], [6.763, 4.284, 19.236], [2.828, 2.226, 18.821], [6.312, 4.267, 24.557], [2.754, 7.77, 20.902], [9.16, 2.525, 22.545], [5.164, 6.019, 24.133], [2.498, 0.772, 23.026], [3.911, 2.528, 22.547], [9.458, 5.818, 20.511], [7.753, 7.77, 23.027], [3.958, 2.678, 20.394], [1.382, 6.02, 22.736], [5.462, 2.727, 18.819], [9.747, 7.573, 10.896], [0.746, 7.607, 17.114], [9.439, 2.49, 20.451], [9.119, 4.278, 24.503], [3.914, 9.518, 22.541], [1.381, 2.521, 22.736], [5.328, 4.329, 20.686], [3.039, 8.898, 15.925], [5.374, 8.504, 17.781], [5.862, 0.534, 17.314], [9.662, 9.291, 16.813], [10.35, 2.065, 18.649], [10.414, 9.519, 24.132], [4.135, 6.014, 20.366], [1.063, 7.768, 24.553], [1.057, 0.772, 24.555], [5.163, 2.52, 24.132], [3.015, 3.926, 15.869], [1.062, 4.268, 24.554], [7.967, 4.179, 20.901], [3.87, 7.771, 24.496], [4.001, 9.41, 20.499], [10.412, 2.521, 24.13], [6.908, 7.618, 18.955], [3.388, 6.905, 14.405], [1.428, 0.807, 19.19], [6.637, 9.519, 22.734], [9.16, 6.022, 22.545], [5.234, 0.587, 20.214], [2.858, 6.409, 18.728], [7.976, 3.885, 16.986], [6.03, 6.322, 13.906], [7.47, 9.725, 19.146], [2.022, 0.282, 15.462], [1.592, 1.78, 14.509], [10.401, 9.644, 18.739], [7.478, 7.665, 13.921], [4.194, 2.504, 16.933], [3.934, 0.659, 15.63], [9.284, 2.582, 17.022], [8.241, 5.797, 18.913], [0.22, 3.854, 16.939], [4.872, 9.447, 16.272], [10.483, 4.191, 20.42], [1.442, 0.728, 17.091], [1.641, 7.748, 18.817], [8.667, 7.895, 15.274], [0.267, 7.244, 19.965], [5.988, 8.812, 15.015], [0.68, 5.733, 15.074], [9.36, 5.894, 16.717], [8.953, 0.683, 16.672], [6.602, 0.921, 18.961]]}, "run_times": ["melt and quench of 2 cells with the learned potential PET-MAD, 64 runs (169 atoms): 3,051 to 6,367 s each on 4 vCPUs (AMD EPYC).", "r²SCAN relaxation, 128 runs (169 atoms): 98 to 828 s each on 16 vCPUs (AMD EPYC, Intel Xeon).", "HSE06 single point, 3 runs (169 atoms): 492 to 898 s each on 16 vCPUs (AMD EPYC, Intel Xeon)."]}